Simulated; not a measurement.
{"formula": "CrP", "space_group": "Pnma", "property": "surface energy and work function", "of": {"face": "(1 0 0)", "termination": "P, with Cr at 1.55 Å beneath it as cut"}, "method": {"name": "r²SCAN on a slab", "program": "dft", "known_error": "In our r²SCAN tests on four faces of Fe and Ni, work functions were 0.25 to 1.0 eV too low, and Fe's mean surface energy matched measurement; other magnets' are untested."}, "notes": ["The slab was started in the crystal's magnetic order, and no other was tried at the face.", "The surface stress is rough: in our test on one face of a metal, it went from 0.8 to 1.9 N/m with the mesh and the thickness.", "The moments are sizes, for each element's outermost atoms, however deep those lie. Each is within a sphere whose radius is about 0.4 of its atom's shortest bond, so a change in that bond at the face changes the value by that alone.", "The cut isn't flat, but goes round some atoms.", "The cut breaks 28.9 Cr–P (2.43 to 2.44 Å) and 9.6 Cr–Cr (2.73 Å) bonds per nm², for the two new faces together.", "The slab is bare and stoichiometric. A learned potential (PET-OMat) chose its cut and starting positions, from which r²SCAN relaxed it. A reconstruction may have been missed, and no other thickness was tried.", "The remaining notes are on the crystal's structure and ground state.", "A non-collinear magnetic order, of which none was calculated, may be lower.", "r²SCAN can give a metal moments that are too large, or that the real one lacks, and can choose the wrong order."], "caution": "The crystal's structure or ground state is in some doubt; see the notes after the results.", "values": {"surface_energy_J_per_m2": 2.13, "work_function_eV": 5.45, "tensile_surface_stress_averaged_over_directions_N_per_m": 0.5, "outer_atoms_move_out_from_slab_middle_A": {"P": -0.14}, "moment_within_spheres_of_topmost_atoms_μB": {"Cr": 2.33}, "their_moment_within_spheres_in_the_crystal_μB": {"Cr": 2.32}}, "structure": {"cell": {"a": 5.367, "b": 3.481, "c": 5.962}, "sites": [["Cr", "4c", 0.0124, 0.25, 0.2078], ["P", "4c", 0.1995, 0.25, 0.5785]], "relaxed_in": "r²SCAN", "starting_structure": "a calculated one from the Materials Project", "slab": {"atoms": 16, "thickness_A": 10.7, "surface_cell": {"a": 3.48, "b": 5.96, "gamma": 90.0}}}, "ground_state": {"method": "r²SCAN", "program": "dft", "energy_above_hull_meV_per_atom": 0, "magnetic_order": "antiferromagnetic"}, "notes_on_the_results": {"notes": ["The remaining notes are on the crystal's structure and ground state.", "Learned potentials relaxed some other structures of this formula and put them higher, and DFT didn't calculate them, so one may still be lower."]}, "run_times": {"this_property": ["The learned potential PET-OMat, first guess at the structure, which DFT may not use (8 atoms): 12 s on 4 vCPUs (Intel Xeon).", "The learned potential PET-OMat, screening and relaxations of candidate slabs, 3 runs (at most 96 atoms): from 30 s (1 face) to 2.7 min (13 faces) on 16 vCPUs (AMD EPYC), summing to 3.7 min.", "r²SCAN relaxation in a fixed cell, 3 runs (spin-polarised, cell with vacuum): from 24 s (16 atoms, 77 k-points, 7 steps) to 49 s (16 atoms, 77 k-points, 5 steps) on 16 vCPUs (AMD EPYC), summing to 1.8 min.", "r²SCAN single point, 6 runs (spin-polarised): from 23 s (8 atoms, 2,080 k-points) to 74 s (8 atoms, 1,904 k-points) on 16 vCPUs, summing to 4.7 min.", "Together these used 2.7 vCPU-hours.", "These runs were for 3 cuts of its faces together."]}}